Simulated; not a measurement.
{"formula": "Cs3Er2PuS6", "space_group": "C2/m", "property": "relaxed structure and formation energy", "method": {"name": "r²SCAN+rVV10", "program": "Our DFT code, and our DFT code for spin–orbit coupling", "known_error": "On compounds of Pa to Cm in our tests, with or without rVV10, it missed over 50 measured formation enthalpies by 0.07 to 0.08 eV per atom and 147 volumes by 2.2% on average."}, "notes": ["A learned potential took the relaxation's first steps, and DFT finished it. No distortion of lower symmetry was looked for, except any that an order of spins or orbitals brings, so the crystal may be unstable against one.", "The values with spin–orbit coupling rest on a further run, with no atom moved and the spins started along c. All the others leave it out. With Pa to Cm we haven't tested the coupling's effect on the formation energy against measurement, and it can differ much between functionals and between programs.", "The hull is built from a list of measured and predicted phases of these elements, in the same method. Most of those were relaxed by a learned potential and then loosely by DFT, which in a few left the potential's cell as it was.", "The density takes Pu's mass number as 244.", "A label such as Cs1 counts that element's sites, in the structure's order.", "Our list of phases has no other structure of this formula, so none was compared.", "Er is calculated as trivalent, with its 4f electrons held in the core, so their moment and levels are left out. Its PAW file is pslibrary's, regenerated with an added f projector that was set by agreement with VASP.", "A partly filled 5f shell has several states in r²SCAN, and a calculation can end in one that is up to 0.1 eV per atom above the lowest, with another gap and another ranking of the magnetic orders.", "The moments on plutonium are the spins alone, without the orbital moment, which opposes the spin and is usually as large or larger. The real moments on plutonium, and their order, may be quite different, or they may vanish. With five 5f electrons plutonium's real moment is about 1 μB at most, and with six it is zero, so a larger spin here doesn't mean a larger real moment.", "Plutonium has no stable isotope, so this crystal is radioactive.", "With spin–orbit coupling a gap in r²SCAN+rVV10 is usually too narrow, so it needn't be nearer the real one than the gap without.", "r²SCAN+rVV10 can choose the wrong magnetic order, or give one to a crystal that really has none."], "caution": "Some of these results are doubtful; see the notes after them.", "values": {"formation_energy_eV_per_atom": -2.096, "energy_above_hull_meV_per_atom": 4, "band_gap_eV": 0.98, "gap_is_direct": true, "least_direct_gap_eV": 0.98, "density_g_per_cm3": 5.64, "volume_Å3_per_atom": 28.68, "magnetic_order_without_4f_moments": "ferromagnetic", "kind_of_order_is_decided_in_this_method": false, "net_moment_without_4f_moments_μB_per_formula_unit": 5.0, "formation_energy_with_spin_orbit_eV_per_atom": -2.089, "band_gap_with_spin_orbit_eV": 0.72, "dimensions_of_bonding": 3, "is_polar": false, "nearest_neighbours_Å": {"Er–S": 2.74, "Pu–S": 2.81, "Cs–S": 3.42}, "neighbours": {"Cs1": "6 S (2 at 3.42 and 4 at 3.49 Å)", "Cs2": "6 S (2 at 3.43 and 4 at 3.48 Å)", "Er": "6 S at 2.74 Å [ErS₆ octahedron, angles 84 to 95°]", "Pu": "6 S (2 at 2.81 and 4 at 2.82 Å) [PuS₆ octahedron, angles 84 to 96°]", "S1": "2 Er at 2.74 Å, 1 Pu at 2.81 Å and 3 Cs (1 at 3.42 and 2 at 3.48 Å)", "S2": "2 Er at 2.74 Å, 1 Pu at 2.82 Å and 3 Cs (1 at 3.43, 1 at 3.48 and 1 at 3.49 Å)"}, "lowest_mixture_of_other_formulas": [{"formula": "CsErS2", "space_group": "P6_3/mmc", "share_of_atoms": 0.667, "formation_energy_eV_per_atom": -2.173, "structure_is_by_analogy": true}, {"formula": "CsPuS2", "space_group": "R-3m", "share_of_atoms": 0.333, "formation_energy_eV_per_atom": -1.953, "structure_is_by_analogy": true}], "energy_above_that_mixture_meV_per_atom": 4}, "structure": {"cell": {"a": 7.032, "b": 12.231, "c": 8.341, "beta": 106.39}, "sites": [["Cs", "2a", 0, 0, 0], ["Cs", "4g", 0, 0.3342, 0], ["Er", "4h", 0, 0.1667, 0.5], ["Pu", "2d", 0, 0.5, 0.5], ["S", "4i", 0.2193, 0, 0.6819], ["S", "8j", 0.231, 0.329, 0.6823]], "relaxed_in": "r²SCAN+rVV10", "before_relaxation": {"source": "a calculated one from the Alexandria database", "space_group": "C2/m", "cell": {"a": 7.132, "b": 12.353, "c": 8.382, "beta": 106.47}, "sites": [["Cs", "2a", 0, 0, 0], ["Cs", "4g", 0, 0.3332, 0], ["Er", "4h", 0, 0.1666, 0.5], ["Pu", "2d", 0, 0.5, 0.5], ["S", "4i", 0.221, 0, 0.6801], ["S", "8j", 0.2296, 0.3305, 0.6801]]}}, "notes_on_the_results": {"notes": ["Through its 6 S, Er shares edges with 3 Er and 3 Pu. Through its 6 S, Pu shares edges with 6 Er. That count leaves out Cs.", "The formation energy is relative to bcc Cs, hcp Er (with weak ferromagnetic 5d moments in r²SCAN+rVV10; another order or stacking of that metal may lie slightly lower), distorted δ-Pu (not its usual form, antiferromagnetic in r²SCAN+rVV10, unlike the real metal) and orthorhombic S₈.", "Formation energies here have false steps from one lanthanide to the next. The energy above the hull mostly cancels these steps. These calculations overstate the lanthanides' contraction. In our r²SCAN tests against measured cells, insulators' volumes were typically 2% too large with Pr or Nd and 1 to 2% too small with Dy to Tm, against 0.5% too large with Y, La or Lu.", "The magnetic order is undecided, since the lowest states are too close to rank with confidence. The spins lie 7.0 Å or more apart and hardly couple, so they would be paramagnetic at all but the lowest temperatures.", "The gap depends on the order: in r²SCAN+rVV10 and on the same k-points, another state, with opposed spins and no net moment, has a gap that is 0.07 eV wider.", "The band gap is direct, at the zone-boundary point k = (0, 1, 0.5). Both edges of the gap belong to the majority spin. The valence bands are as high at the zone-boundary point k = (0, 1, 0), to within 0.01 eV. r²SCAN puts the filled 5f levels of plutonium too high and the empty ones too low, so the real gap may be much wider than r²SCAN's. Here k is in the reciprocal axes of the conventional cell.", "The earlier builds can't add it with PAW files that hold 4f electrons in the core. The runs started from the ground state's moments, but not from its filling of the f orbitals, and may have ended in another. The two runs' gaps are 0.80 eV with the coupling and 1.06 eV without it, and the gap that is given adds that change to the ground state's own. The run with the coupling was started afresh, and also from the state without it. They ended up to 0.7 meV per atom apart, and the lowest is given, though there may be lower states. The spins' common axis was held where it started, and another may be lower in energy."]}, "run_times": {"relaxation_and_ground_state": ["The learned potential PET-OMat, first guess at the structure, which DFT may not use (12 atoms): 8 s on 4 vCPUs (AMD EPYC).", "Our DFT code, r²SCAN+rVV10 single point, 6 runs (12 atoms, spin-polarised): from 14 s (24 k-points, light settings) to 38 s (24 k-points) on 4 vCPUs (AMD EPYC), summing to 1.9 min.", "Our DFT code, r²SCAN+rVV10 single point, 9 runs (spin-polarised): from 22 s (24 atoms, 12 k-points, light settings) to 91 s (24 atoms, 72 k-points) on 16 vCPUs, summing to 5.8 min.", "Our DFT code, r²SCAN+rVV10 relaxation, 2 runs (spin-polarised): 1.8 min (12 atoms, 63 k-points, 5 steps) and 2.2 min (24 atoms, 30 k-points, 2 steps) on 16 vCPUs (Intel Xeon).", "Our DFT code, r²SCAN+rVV10 single point with band energies, 3 runs (12 atoms, 144 k-points, spin-polarised): from 49 s (bands at 15 k-points) to 1.9 min (bands at 129 k-points) on 16 vCPUs (Intel Xeon), summing to 3.6 min.", "Our DFT code, r²SCAN+rVV10 single point with band energies (12 atoms, 40 k-points, bands at 17 k-points, spin-polarised): 32 s on 16 vCPUs (Intel Xeon).", "Our DFT code, r²SCAN+rVV10+SOC single point with band energies, 2 runs (12 atoms, 40 k-points, bands at 17 k-points, with a search for the band edges over many further k-points): 60 s and 71 s (after an SCF without the coupling) on 16 vCPUs (Intel Xeon).", "Together these used 4.4 vCPU-hours."]}}